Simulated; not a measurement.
{"material": "amorphous SiO₂/largely crystalline HfO₂ with an oxide layer of 75% Th and 25% Ba", "family": "dipole layers between amorphous silica and largely crystalline hafnia", "design": {"dopant": "Th", "codopant": "Ba", "share": 25}, "added_cations_1e14_per_cm2": {"Ba": 1.81, "Th": 5.44}, "method": "Learned potentials made this structure. NEP89 quenched the two films, and PET-MAD relaxed them, and then, with every mass set to 25 u, melted the middle of the stack at 5000 K, held it at 3200 K for 4.5 ps, cooled it to 1400 K in 9 ps and then to 100 K, and relaxed it. r²SCAN at 500 eV (PAW, Γ point, dipole correction) then relaxed it for up to 12 steps, towards 0.12 eV/Å. Atoms tagged 0 stayed where the potentials put them, and those tagged 2 moved as one body. The undoped stacks' and crystalline oxides' values were calculated beforehand in the DFT code, with the same PAW files. A threshold shift is the vacuum step of a blank, which is the same stack with a layer of HfO₂, less this stack's.", "check_against_measurements": "This method missed its check: for six elements, differences between mean shifts were 0.32 V off, where 0.25 was allowed and predicting no change gives 0.44. That supports a large change's direction, and not its size. The other quantities are unchecked. No measured shift was compared for Ba. No measured shift was compared for Th.", "limits": "There is no silicon channel, gate metal or fixed charge, and the layer was put at the interface by hand. The potentials have no explicit long-range electrostatics. PET-MAD's energies favour large dipoles more than r²SCAN's do, so it probably exaggerates differences between layers. The slab's free faces can set its gap. The melt's height is fixed by an assumed volume for each oxide, which the added thickness mostly repeats.", "note": "This is one small glass. Its step scatters from glass to glass by 0.6 to 1.2 V, depending on the layer, so only the mean of many is a prediction. A state's shares are as the DFT code divides it among the atoms, and another division would give other shares.", "zero_of_the_shifts": "The blank only adds HfO₂ to HfO₂, which should shift nothing, yet its vacuum step lies 0.26 ± 0.05 V from that of the stack with no layer, for an unknown cause. So the zero of these shifts is unsure by about that much, and those from the blank were mostly more negative than the measured ones.", "threshold_shift_of_all_cells_V": {"mean": -0.793, "standard_error": 0.072, "cells": 128, "mean_from_the_stack_with_no_layer": -0.529}, "r2SCAN": {"vacuum_step_hafnia_less_silica_eV": -0.504, "slab_gap_eV": 4.415, "highest_filled_state_shares": {"Si": 0.0, "O": 0.95, "Hf": 0.04, "Ba": 0.0, "Th": 0.01}, "lowest_empty_state_shares": {"Si": 0.05, "O": 0.52, "Hf": 0.29, "Ba": 0.02, "Th": 0.12}, "threshold_shift_V": -1.291, "largest_force_left_eV_per_angstrom": 0.1, "dopants": {"Ba": {"effective_coordination_number": 6.08, "oxygen_bond_angstrom": 2.743, "share_of_its_oxygens_on_Si": 0.5, "share_of_its_oxygens_on_Hf": 0.43}, "Th": {"effective_coordination_number": 5.87, "oxygen_bond_angstrom": 2.357, "share_of_its_oxygens_on_Si": 0.45, "share_of_its_oxygens_on_Hf": 0.65}}, "Si_O_Si_bridges": 40, "oxygens_on_one_Si": 16, "O_O_bonds": 0}, "structure_from_the_learned_potentials": {"cell_angstrom": [10.5, 10.5, 29.0], "elements": "Si O O Si O O Si O O O O O O O O O O O Si Si O Si O O O O Si Si O O Si O O Si Si O Si O Si Si O O O O Si Si O O O O O O O Si Si O O O Si Si Si O O Si O O O Si O O O Si O O O O Hf O O O O Hf O O O O Hf O O O O O O Hf O Hf O O Hf O O O O Hf Hf Hf Hf Hf O Hf Hf Hf Hf O Hf Hf Hf O Hf O O O O Hf O Hf O O O O O O O O O O Hf O O Hf O Hf O O O Ba O Th O O O Th O O Th O O Th O O Th Th O O O Ba", "tags": "0010011010001101100100001001101110110010011110000110110111001001011101011112112111121122221212222122122211212111212211221112211122121222112221121111111111111111111111", "positions_angstrom": [[9.808, 4.388, 5.816], [6.827, 3.411, 7.609], [1.529, 7.248, 11.733], [0.954, 9.727, 6.263], [6.502, 7.398, 5.267], [4.928, 6.895, 9.694], [3.061, 4.54, 9.064], [2.878, 5.903, 8.172], [8.174, 7.877, 9.563], [0.759, 0.532, 5.277], [5.803, 4.938, 5.819], [9.678, 7.114, 7.271], [5.616, 7.537, 14.387], [4.768, 9.652, 10.699], [9.866, 4.404, 7.43], [3.169, 8.476, 8.857], [7.11, 10.18, 14.213], [4.779, 7.23, 7.104], [6.358, 0.833, 6.251], [8.783, 9.214, 10.326], [8.28, 4.0, 5.421], [10.03, 7.358, 5.708], [0.396, 3.266, 5.323], [7.738, 0.859, 7.15], [6.207, 4.727, 9.914], [0.888, 8.255, 5.582], [6.811, 3.658, 6.013], [0.163, 6.956, 10.865], [2.122, 9.72, 10.856], [4.859, 0.7, 6.967], [0.086, 4.598, 8.903], [0.644, 9.596, 13.047], [5.272, 3.527, 12.436], [3.263, 0.778, 7.401], [5.843, 3.48, 8.927], [3.602, 4.94, 10.601], [3.914, 7.117, 8.447], [10.159, 9.804, 7.285], [5.043, 2.233, 11.432], [6.037, 6.415, 6.462], [4.265, 3.652, 8.428], [8.604, 3.644, 12.516], [5.816, 2.229, 9.959], [1.579, 3.85, 9.008], [5.444, 6.009, 13.803], [0.844, 1.93, 6.128], [7.196, 6.24, 7.621], [6.655, 10.052, 5.27], [10.175, 5.834, 5.141], [9.963, 2.429, 19.838], [0.359, 6.128, 9.454], [2.39, 1.992, 6.691], [3.074, 9.025, 13.164], [3.43, 9.728, 9.863], [7.415, 8.677, 5.664], [1.894, 4.36, 15.578], [9.708, 3.877, 10.079], [3.189, 0.641, 9.018], [9.21, 0.554, 7.797], [8.287, 7.394, 8.039], [4.432, 1.151, 15.995], [6.299, 2.237, 5.406], [8.869, 8.301, 5.02], [1.807, 8.803, 12.188], [10.222, 1.77, 7.328], [10.237, 8.515, 10.631], [3.434, 2.21, 11.326], [5.143, 5.66, 10.715], [7.6, 8.695, 7.307], [9.049, 0.102, 9.387], [2.43, 9.941, 6.931], [9.759, 4.37, 11.709], [5.666, 4.915, 19.559], [6.683, 7.511, 17.078], [4.728, 8.791, 18.813], [6.253, 8.925, 23.969], [8.169, 1.208, 19.776], [2.77, 0.05, 20.277], [2.754, 8.928, 23.971], [8.258, 0.622, 17.908], [10.468, 2.812, 17.157], [1.112, 6.272, 19.827], [8.985, 1.335, 14.324], [4.499, 6.522, 21.966], [2.228, 2.521, 19.163], [2.825, 1.53, 16.139], [4.498, 2.524, 23.543], [9.751, 6.486, 23.928], [1.001, 9.247, 22.157], [2.751, 3.673, 23.98], [3.567, 6.639, 16.846], [6.249, 1.231, 23.913], [8.028, 9.623, 11.661], [2.752, 10.362, 22.437], [0.993, 1.276, 21.958], [6.253, 10.362, 22.441], [4.497, 1.272, 21.957], [2.707, 5.22, 20.342], [9.752, 10.366, 22.444], [9.753, 8.93, 23.975], [7.755, 3.104, 19.0], [4.502, 9.245, 22.152], [8.002, 1.275, 21.961], [4.503, 7.778, 23.547], [0.963, 1.01, 19.808], [9.314, 1.332, 16.404], [0.999, 2.524, 23.548], [9.111, 9.726, 14.069], [6.246, 3.673, 23.97], [2.046, 3.061, 17.192], [4.633, 0.202, 19.432], [9.544, 4.033, 18.634], [8.004, 7.778, 23.548], [5.185, 2.186, 19.201], [6.249, 5.113, 22.446], [2.75, 5.114, 22.453], [1.742, 6.088, 16.575], [2.282, 8.98, 16.051], [1.002, 7.78, 23.552], [9.749, 1.234, 23.918], [3.954, 5.441, 13.979], [9.061, 9.154, 16.061], [5.832, 1.136, 12.35], [9.751, 5.116, 22.454], [8.004, 6.524, 21.965], [0.487, 9.032, 16.916], [9.7, 10.457, 20.364], [6.458, 10.449, 20.285], [8.002, 3.998, 22.16], [8.005, 9.247, 22.155], [5.296, 2.44, 15.595], [2.752, 6.485, 23.924], [7.87, 2.779, 16.117], [2.747, 1.231, 23.908], [1.0, 4.0, 22.165], [6.254, 6.482, 23.918], [2.176, 10.456, 14.506], [0.359, 0.128, 15.434], [4.497, 3.995, 22.155], [7.999, 2.527, 23.547], [9.749, 3.675, 23.98], [4.059, 3.76, 19.691], [3.819, 3.975, 17.707], [0.997, 6.527, 21.97], [4.333, 10.483, 14.848], [6.798, 7.571, 19.663], [9.872, 5.364, 20.178], [2.817, 3.727, 13.185], [1.046, 4.972, 18.141], [0.782, 3.965, 12.156], [8.562, 7.848, 13.784], [4.691, 8.453, 16.582], [1.105, 7.646, 18.422], [0.607, 0.17, 18.043], [8.218, 6.834, 15.64], [5.621, 6.263, 12.136], [4.828, 0.356, 17.341], [7.13, 2.587, 13.897], [0.128, 7.058, 15.975], [9.662, 6.007, 11.711], [5.786, 9.376, 12.723], [6.325, 3.86, 17.462], [2.066, 1.687, 13.535], [8.31, 5.195, 17.483], [6.603, 5.11, 14.569], [0.926, 1.534, 10.959]]}, "structure_after_r2SCAN": {"cell_angstrom": [10.5, 10.5, 29.0], "elements": "Si O O Si O O Si O O O O O O O O O O O Si Si O Si O O O O Si Si O O Si O O Si Si O Si O Si Si O O O O Si Si O O O O O O O Si Si O O O Si Si Si O O Si O O O Si O O O Si O O O O Hf O O O O Hf O O O O Hf O O O O O O Hf O Hf O O Hf O O O O Hf Hf Hf Hf Hf O Hf Hf Hf Hf O Hf Hf Hf O Hf O O O O Hf O Hf O O O O O O O O O O Hf O O Hf O Hf O O O Ba O Th O O O Th O O Th O O Th O O Th Th O O O Ba", "tags": "0010011010001101100100001001101110110010011110000110110111001001011101011112112111121122221212222122122211212111212211221112211122121222112221121111111111111111111111", "positions_angstrom": [[9.808, 4.388, 5.816], [6.827, 3.411, 7.609], [1.631, 7.152, 11.546], [0.954, 9.727, 6.263], [6.502, 7.398, 5.267], [4.921, 6.857, 9.687], [3.056, 4.532, 9.055], [2.878, 5.903, 8.172], [8.159, 7.906, 9.561], [0.759, 0.532, 5.277], [5.803, 4.938, 5.819], [9.678, 7.114, 7.271], [5.53, 7.464, 14.328], [4.824, 9.563, 10.635], [9.866, 4.404, 7.43], [3.182, 8.482, 8.807], [7.118, 10.32, 14.078], [4.779, 7.23, 7.104], [6.358, 0.833, 6.251], [8.88, 9.206, 10.285], [8.28, 4.0, 5.421], [10.03, 7.358, 5.708], [0.396, 3.266, 5.323], [7.738, 0.859, 7.15], [6.211, 4.692, 9.904], [0.888, 8.255, 5.582], [6.811, 3.658, 6.013], [0.222, 6.896, 10.76], [2.158, 9.69, 10.791], [4.859, 0.7, 6.967], [0.099, 4.543, 8.881], [0.676, 9.37, 12.924], [5.285, 3.423, 12.341], [3.263, 0.778, 7.401], [5.84, 3.461, 8.911], [3.592, 4.912, 10.59], [3.914, 7.117, 8.447], [10.159, 9.804, 7.285], [5.024, 2.151, 11.325], [6.037, 6.415, 6.462], [4.265, 3.652, 8.428], [8.623, 3.651, 12.472], [5.841, 2.167, 9.876], [1.592, 3.813, 8.961], [5.392, 5.929, 13.754], [0.844, 1.93, 6.128], [7.196, 6.24, 7.621], [6.655, 10.052, 5.27], [10.175, 5.834, 5.141], [9.952, 2.267, 19.558], [0.363, 6.08, 9.359], [2.39, 1.992, 6.691], [3.15, 8.875, 13.021], [3.479, 9.711, 9.828], [7.415, 8.677, 5.664], [1.886, 4.194, 15.327], [9.72, 3.833, 10.05], [3.222, 0.63, 9.005], [9.21, 0.554, 7.797], [8.287, 7.394, 8.039], [4.45, 1.024, 15.786], [6.299, 2.237, 5.406], [8.869, 8.301, 5.02], [1.881, 8.683, 12.055], [10.222, 1.77, 7.328], [10.316, 8.453, 10.483], [3.428, 2.177, 11.181], [5.13, 5.61, 10.695], [7.6, 8.695, 7.307], [9.077, 0.106, 9.37], [2.43, 9.941, 6.931], [9.8, 4.338, 11.673], [5.675, 4.794, 19.229], [6.651, 7.371, 16.919], [4.658, 8.678, 18.642], [6.247, 8.714, 23.684], [8.14, 1.07, 19.499], [2.722, -0.14, 20.018], [2.749, 8.717, 23.686], [8.25, 0.443, 17.666], [10.474, 2.641, 16.887], [1.105, 6.087, 19.548], [9.145, 1.219, 14.039], [4.494, 6.311, 21.682], [2.247, 2.344, 18.896], [2.836, 1.399, 15.86], [4.492, 2.313, 23.258], [9.745, 6.275, 23.643], [0.996, 9.036, 21.873], [2.745, 3.462, 23.695], [3.513, 6.464, 16.701], [6.243, 1.02, 23.629], [8.273, 9.711, 11.662], [2.746, 10.151, 22.152], [0.988, 1.066, 21.673], [6.248, 10.152, 22.156], [4.491, 1.061, 21.672], [2.698, 5.032, 20.065], [9.747, 10.155, 22.159], [9.747, 8.719, 23.69], [7.755, 2.967, 18.679], [4.496, 9.034, 21.867], [7.996, 1.064, 21.676], [4.497, 7.567, 23.262], [0.935, 0.838, 19.54], [9.347, 1.134, 16.182], [0.993, 2.313, 23.263], [9.115, 9.66, 13.784], [6.24, 3.462, 23.685], [2.046, 2.91, 16.963], [4.61, 0.102, 19.254], [9.54, 3.865, 18.345], [7.998, 7.568, 23.263], [5.222, 2.047, 19.077], [6.244, 4.902, 22.162], [2.744, 4.903, 22.168], [1.711, 5.945, 16.295], [2.303, 8.824, 15.857], [0.996, 7.57, 23.268], [9.744, 1.023, 23.633], [3.896, 5.384, 13.877], [9.053, 9.046, 15.799], [5.77, 1.007, 12.206], [9.746, 4.905, 22.169], [7.999, 6.314, 21.68], [0.48, 8.87, 16.656], [9.681, 10.289, 20.086], [6.458, 10.264, 20.023], [7.996, 3.788, 21.876], [8.0, 9.036, 21.87], [5.283, 2.314, 15.329], [2.746, 6.274, 23.639], [7.864, 2.547, 15.868], [2.742, 1.02, 23.624], [0.995, 3.789, 21.881], [6.249, 6.272, 23.633], [2.196, 10.324, 14.324], [0.395, -0.032, 15.216], [4.491, 3.785, 21.87], [7.994, 2.316, 23.262], [9.743, 3.464, 23.695], [4.085, 3.622, 19.397], [3.866, 3.752, 17.406], [0.992, 6.316, 21.685], [4.381, 10.323, 14.672], [6.699, 7.415, 19.496], [9.879, 5.174, 19.897], [2.848, 3.572, 13.137], [1.074, 4.794, 17.862], [0.813, 3.91, 12.101], [8.203, 7.879, 13.547], [4.61, 8.316, 16.466], [1.025, 7.463, 18.138], [0.562, 0.022, 17.766], [8.183, 6.811, 15.448], [5.636, 6.2, 12.108], [4.804, 0.274, 17.165], [7.182, 2.339, 13.698], [0.115, 6.933, 15.64], [9.728, 5.985, 11.655], [5.818, 9.263, 12.712], [6.356, 3.817, 17.13], [2.042, 1.487, 13.281], [8.359, 5.055, 17.15], [6.528, 5.055, 14.566], [0.92, 1.483, 10.872]]}, "run_times": ["melt and quench of 2 cells with the learned potential PET-MAD, 64 runs (166 atoms): 2,287 to 4,981 s each on 4 vCPUs (AMD EPYC, Intel Xeon).", "r²SCAN relaxation, 128 runs (166 atoms): 161 to 1,592 s each on 16 vCPUs (AMD EPYC, Intel Xeon).", "HSE06 single point, 4 runs (166 atoms): 442 to 631 s each on 16 vCPUs (AMD EPYC)."]}